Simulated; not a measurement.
{"formula": "Ti5Ir4Pd", "space_group": "P4/mmm", "property": "plasma frequency and Fermi velocity", "method": {"name": "r²SCAN", "program": "The DFT code and BoltzTraP2 26.3.1", "known_error": "In our tests on 28 metals, its plasma frequencies missed the measured ones by 13% in the median and were mostly too high, most of all in the magnets Fe and FeSn, at 1.7 and 2.6 times the measured."}, "notes": ["BoltzTraP2 interpolated the bands from 1328 irreducible k-points. The sums over the Fermi surface are at 300 K, without spin–orbit coupling. The plasma frequency is Drude's, unscreened. All electrons are taken to have one mean free path λ, which isn't calculated. Correlations that make electrons heavier are left out.", "These are the figures of the magnetic order that is given, and can change much with that order.", "The remaining notes are on the crystal's structure and ground state.", "r²SCAN can give a metal moments that are too large, or that the real one lacks, and can choose the wrong order."], "caution": "The crystal's structure or ground state is in some doubt; see the notes after the results.", "structure": {"cell": {"a": 2.915, "c": 17.689}, "sites": [["Ti", "1a", 0, 0, 0], ["Ti", "2g", 0, 0, 0.1972], ["Ti", "2g", 0, 0, 0.393], ["Ir", "2h", 0.5, 0.5, 0.1022], ["Ir", "2h", 0.5, 0.5, 0.2936], ["Pd", "1d", 0.5, 0.5, 0.5]], "relaxed_in": "r²SCAN", "starting_structure": "a calculated one from the Alexandria database"}, "values": {"plasma_frequency_eV": 3.94, "rms_fermi_velocity_1e5_m_per_s": 3.29, "resistivity_times_mean_free_path_1e-16_ohm_m2": 11.3, "lowest_plasma_frequency_eV": 2.81, "highest_plasma_frequency_eV": 4.4, "resistivity_times_mean_free_path_along_best_axis_1e-16_ohm_m2": 9.04, "resistivity_times_mean_free_path_along_worst_axis_1e-16_ohm_m2": 22.6}, "ground_state": {"method": "r²SCAN", "program": "dft", "energy_above_hull_meV_per_atom": 25, "magnetic_order": "antiferromagnetic", "kind_of_order_is_decided_in_this_method": false}, "notes_on_the_results": {"notes": ["The plasma frequency is 4.40 eV in the ab plane and 2.81 along c, with a root mean square of 3.94. On their own k-mesh, these sums have 0.83 states per eV and atom at the Fermi level.", "The resistivity times λ is 9.04 × 10⁻¹⁶ Ω m² in the ab plane and 22.6 along c, with a harmonic mean of 11.3.", "The remaining notes are on the crystal's structure and ground state.", "The magnetic order is undecided, since the lowest states are too close to rank with confidence."]}, "run_times": {"this_property": ["r²SCAN single point with band energies, 18 runs (20 atoms, 288 k-points, spin-polarised): from 41 s (bands at 42 k-points) to 1.9 min (bands at 266 k-points) on 16 vCPUs (AMD EPYC), summing to 24 min.", "BoltzTraP2, band interpolation and Boltzmann transport, 5 runs (20 atoms): from 8 s (54 bands, 222 irreducible k-points) to 28 s (54 bands, 1,328 irreducible k-points) on 4 vCPUs (Intel Xeon), summing to 68 s.", "Together these used 6.4 vCPU-hours."]}}